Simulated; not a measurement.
{"formula": "La2B3C2", "space_group": "P2/m", "property": "magnetic ground state among collinear orders", "method": {"name": "r²SCAN", "program": "dft", "known_error": "On metals with no moment on V to Ni or in an f shell in our tests, it told rightly whether a magnet has a net moment or is an antiferromagnet in 4 of 7, gave moments to 7 of 18 that have no magnetic order, and made weak magnets' moments several times too large. Its competing phases and elements may have used any of our builds. Put on one zero, their energies agreed within 0.13 meV per atom in nine of ten, but about one magnetic run in fifty ended in another state."}, "notes": ["The moments are spins alone, and a site's is that within a sphere whose radius is about 0.4 of its atom's shortest bond."], "caution": "Some of these results are doubtful; see the notes after them.", "values": {"magnetic_order": "ferromagnetic", "kind_of_order_is_decided_in_this_method": true, "net_moment_μB_per_formula_unit": 0.7, "magnetisation_T": 0.078, "site_moments_μB": {"La": 0.09}, "spin_polarisation_at_fermi_level_percent": -15, "list_of_orders": [{"order": "parallel spins", "energy_meV_per_magnetic_atom": 0}, {"order": "no moments", "energy_meV_per_magnetic_atom": 7.6}]}, "structure": {"cell": {"a": 3.887, "b": 3.874, "c": 7.253, "beta": 107.03}, "sites": [["La", "2m", 0.3133, 0, 0.7343], ["B", "1b", 0, 0.5, 0], ["B", "2n", 0.3039, 0.5, 0.4174], ["C", "2n", 0.1545, 0.5, 0.2058]], "relaxed_in": "r²SCAN", "starting_structure": "a calculated one from the Alexandria database"}, "ground_state": {"method": "r²SCAN", "program": "dft", "energy_above_hull_meV_per_atom": 35}, "notes_on_the_results": {"notes": ["By their coarse meshes of k-points, the list's energies can be several meV off.", "The polarisation is averaged over about 0.1 eV, and is negative since it favours the minority spin.", "DFT often gives a metal weak moments that the real one lacks, so this one's may not be real.", "This is the lowest state found from seven collinear starts. The list's distances and energies, per La, are from rougher runs with fewer k-points, on the structure relaxed from parallel spins. With the two compared states relaxed and with the full k-points, the best other state lies 4.3 meV per La higher. Most of the moment lies outside the spheres of the atoms that count as magnetic, so these energies aren't couplings between those atoms' spins."]}}